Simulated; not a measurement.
{"material": "amorphous Tm₀.₈Y₀.₂O₁.₅ on monolayer WS₂", "family": "amorphous insulators on monolayer channels", "design": {"channel": "WS2", "host": "Tm", "guest": "Y", "share": 0.2, "nitrogen": 0}, "what": "one periodic stack of partly crystallised Tm₀.₈Y₀.₂O₁.₅ and monolayer WS₂, with two interfaces", "formula": "Tm35W12Y9H8O70S24", "method": "A stack is periodic, with one perfect trigonal prismatic sheet of 12 formula units between the two faces of a film of the insulator. The film was melted and quenched alone by the learned potential PET-MAD, with every mass set to 25 u, and four hydrogens on each face, which extra anions balance (two H₂O in an oxide). Restraints kept it within 21 Å, the anions apart, and each hydrogen on an anion near its face. That potential, with D3's dispersion, laid the sheet on the film and set the stack's height. Then r²SCAN+rVV10 relaxed its atoms for up to about eight steps at Γ, and r²SCAN at one other k-point lined up the sheet and the film's middle by the potentials at their atoms. The insulator's edges are medians over 6 cells of the glass alone, which PET-MAD quenched and r²SCAN relaxed. They are from PBE0 with 1/ε∞ of exact exchange, in one snapshot of PET-MAD's zero-point and 300 K vibrations. The sheet is cut from the 2H crystal, as r²SCAN+rVV10 relaxes that. Its edges are the free sheet's in HSE06, each moved as spin–orbit coupling moves r²SCAN's. The code is our DFT code, but for the crystal, the spin–orbit shifts and the glass's ε∞, which are VASP's.", "check_against_measurements": {"summary": "This method failed its check, against 20 barriers for holes by photoemission on MoS₂ and WS₂ of one or more layers. A change of insulator was 1.31 eV off (root mean square), where 0.5 was allowed and predicting no change gives 1.28. The values were 1.0 eV off, and the worst, one each of TiO₂ and ZnO, 2.5 eV. Three changes of channel on silica were 0.95 eV off, against 0.57. Six conduction edges by internal photoemission were from 0.4 eV too low to 1.4 eV too high. These figures are from before hydrogen was tethered to the anions in the melt. The channel's gap, which the barrier for electrons subtracts, is unchecked, as are the density, the permittivity and the bonds.", "properties": {}}, "known_limit": "Where our DFT code holds a lanthanide's 4f shell in the core, it uses pslibrary's PAW files with an added f projector. That projector was set by agreement with VASP, so a repeat in VASP isn't wholly independent.", "caveats": ["The barriers rest on the dipoles of the film's faces, which the potential and the assumed amount of hydrogen set, and the standard errors leave that out. The potential feels no long-range field, and nothing keeps a film unpolarised. So a stack's barriers are for the film's middle, between faces whose own can differ by 2 eV. An insulator that is grown on a sheet may meet it quite differently, and its screening of the sheet's gap isn't included.", "A stack has a gap if r²SCAN gives it over 0.3 eV at its one k-point. The others are averaged in, and the mean is unsound if they are the majority.", "The learned potential treated Tm as Lu. DFT has Tm with its 4f shell in the core, so the edges leave out any 4f levels.", "By our own rule, a cell is partly crystallised if its cations' strongest Bragg peak is over half a perfect crystal's. Glassy ones have 0.15 to 0.4 of it, and some lie between.", "The hybrid's gaps of these glasses can miss those of real films by about 2 eV either way. Silica's is 9.9 eV against a measured 8.9 (Afanas'ev and Stesmans, 2000).", "The quick quench leaves defects in some films, such as molecules of water, or silicon with under four anions."], "this_stack": {"electron_barrier_ev": 3.753, "hole_barrier_ev": -0.144, "r2scan_gap_at_one_k_point_ev": 0.768}, "mean_of_all_stacks": {"electron_barrier_ev": 3.063, "hole_barrier_ev": 0.546, "percent_with_a_gap": 100.0}, "partly_crystallised": true, "strongest_bragg_peak_of_the_cations": 0.559, "closest_pair_across_without_hydrogen": {"atoms": "S–O", "angstrom": 2.72}, "hydrogens_on_no_anion": 0, "oxygens_with_two_or_more_hydrogens": 0, "quench_ps": 15.3, "structure_from_learned_potential": {"lattice_angstrom": [[10.97, 0.0, 0.0], [-5.485, 9.5, 0.0], [0.0, 0.0, 23.635]], "sites_fractional": [["W", 0.158, 0.6614, 0.0737], ["S", 0.8209, 0.3278, 0.0068], ["S", 0.8199, 0.3291, 0.1395], ["W", 0.3218, 0.9953, 0.0745], ["S", 0.989, 0.6627, 0.0099], ["S", 0.9893, 0.6613, 0.1377], ["W", 0.1539, 0.1626, 0.0746], ["S", 0.8228, 0.8288, 0.0072], ["S", 0.8201, 0.8279, 0.1399], ["W", 0.321, 0.4964, 0.0735], ["S", 0.9885, 0.162, 0.0079], ["S", 0.9853, 0.1615, 0.1399], ["W", 0.4881, 0.8292, 0.0736], ["S", 0.1547, 0.4948, 0.0072], ["S", 0.1547, 0.4946, 0.1403], ["W", 0.4859, 0.3261, 0.0714], ["S", 0.156, 0.9981, 0.0103], ["S", 0.1552, 0.9962, 0.1412], ["W", 0.6545, 0.6627, 0.073], ["S", 0.3181, 0.3281, 0.007], ["S", 0.3235, 0.3306, 0.1382], ["W", 0.8207, 0.9945, 0.0735], ["S", 0.4878, 0.6623, 0.0073], ["S", 0.4887, 0.6633, 0.1395], ["W", 0.6542, 0.1618, 0.0733], ["S", 0.3213, 0.8294, 0.0076], ["S", 0.322, 0.8287, 0.1405], ["W", 0.8185, 0.4922, 0.0729], ["S", 0.4863, 0.1589, 0.0065], ["S", 0.4879, 0.1632, 0.1394], ["W", 0.9881, 0.8313, 0.0746], ["S", 0.6546, 0.496, 0.006], ["S", 0.6488, 0.4915, 0.1367], ["W", 0.9874, 0.3291, 0.0737], ["S", 0.6547, 0.9949, 0.0073], ["S", 0.6546, 0.9955, 0.1398], ["O", 0.8704, 0.7507, 0.6251], ["O", 0.4231, 0.5016, 0.2556], ["O", 0.9169, 0.8669, 0.5013], ["O", 0.5857, 0.2489, 0.2755], ["O", 0.9566, 0.3537, 0.2718], ["Tm", 0.0498, 0.1795, 0.5643], ["Tm", 0.6768, 0.6807, 0.4116], ["O", 0.593, 0.6402, 0.5033], ["O", 0.8365, 0.4678, 0.512], ["O", 0.1185, 0.6493, 0.3906], ["O", 0.7968, 0.6109, 0.2335], ["O", 0.9706, 0.3128, 0.5266], ["O", 0.2597, 0.0473, 0.385], ["Tm", 0.732, 0.2267, 0.7686], ["O", 0.4576, 0.002, 0.61], ["Y", 0.5998, 0.964, 0.3973], ["O", 0.2079, 0.4531, 0.8117], ["Tm", 0.6494, 0.4734, 0.5262], ["Tm", 0.6242, 0.9774, 0.6585], ["Tm", 0.4214, 0.5338, 0.7856], ["O", 0.8905, 0.465, 0.6241], ["O", 0.852, 0.3218, 0.4206], ["O", 0.6705, 0.6587, 0.3195], ["O", 0.1618, 0.2179, 0.2521], ["O", 0.0996, 0.9179, 0.8967], ["Tm", 0.0636, 0.5236, 0.7934], ["O", 0.321, 0.0075, 0.768], ["O", 0.9627, 0.0036, 0.768], ["Y", 0.6307, 0.669, 0.6534], ["O", 0.4498, 0.8886, 0.3129], ["O", 0.4317, 0.3416, 0.3422], ["Tm", 0.8957, 0.7394, 0.3072], ["O", 0.1232, 0.7278, 0.8294], ["Tm", 0.1917, 0.8612, 0.4349], ["O", 0.4043, 0.5553, 0.6881], ["O", 0.5322, 0.7857, 0.6002], ["Tm", 0.103, 0.2345, 0.7774], ["O", 0.2635, 0.5636, 0.3246], ["Tm", 0.3018, 0.6599, 0.6512], ["O", 0.06, 0.1423, 0.4774], ["O", 0.4373, 0.3301, 0.4959], ["Tm", 0.2991, 0.9666, 0.6754], ["O", 0.751, 0.0887, 0.327], ["O", 0.9371, 0.9424, 0.317], ["O", 0.2715, 0.4442, 0.4361], ["O", 0.5123, 0.7236, 0.386], ["O", 0.5205, 0.4366, 0.8335], ["O", 0.63, 0.0095, 0.4993], ["Tm", 0.8976, 0.5539, 0.4277], ["O", 0.602, 0.3132, 0.7442], ["Y", 0.9357, 0.1173, 0.2838], ["Tm", 0.3601, 0.1658, 0.5617], ["O", 0.8769, 0.5135, 0.7448], ["Y", 0.0454, 0.305, 0.4365], ["O", 0.4084, 0.8524, 0.7044], ["Tm", 0.9803, 0.3573, 0.6722], ["O", 0.2923, 0.6418, 0.5151], ["Tm", 0.413, 0.8784, 0.5338], ["O", 0.2731, 0.3124, 0.573], ["O", 0.6522, 0.6374, 0.744], ["O", 0.5978, 0.2588, 0.5565], ["Tm", 0.3061, 0.6489, 0.4162], ["Tm", 0.6307, 0.3125, 0.6485], ["Tm", 0.9777, 0.6531, 0.6755], ["O", 0.6564, 0.0106, 0.7646], ["O", 0.2703, 0.9714, 0.5152], ["O", 0.7428, 0.2039, 0.6769], ["Tm", 0.3102, 0.3378, 0.6617], ["Tm", 0.7555, 0.2437, 0.507], ["Tm", 0.4519, 0.2582, 0.4159], ["O", 0.0792, 0.8699, 0.7072], ["O", 0.7636, 0.9112, 0.4275], ["O", 0.0597, 0.6991, 0.495], ["Tm", 0.42, 0.2278, 0.8], ["O", 0.2002, 0.1443, 0.8374], ["Tm", 0.367, 0.49, 0.5176], ["Tm", 0.0811, 0.5786, 0.3059], ["O", 0.1607, 0.7456, 0.6134], ["Y", 0.5859, 0.453, 0.2723], ["Tm", 0.9784, 0.9825, 0.4112], ["O", 0.559, 0.152, 0.3859], ["O", 0.0787, 0.2179, 0.679], ["O", 0.9486, 0.3011, 0.7652], ["O", 0.8442, 0.0305, 0.5966], ["O", 0.3953, 0.1925, 0.6537], ["O", 0.0604, 0.2124, 0.3588], ["Y", 0.4878, 0.7062, 0.2943], ["Y", 0.9672, 0.6909, 0.8908], ["Tm", 0.752, 0.2813, 0.3338], ["O", 0.5103, 0.7502, 0.8122], ["O", 0.8554, 0.4566, 0.8582], ["Tm", 0.7311, 0.8498, 0.7806], ["Y", 0.7321, 0.8793, 0.5257], ["Tm", 0.049, 0.5384, 0.5536], ["O", 0.1268, 0.5747, 0.709], ["O", 0.3819, 0.863, 0.4395], ["Tm", 0.0446, 0.8394, 0.5575], ["O", 0.921, 0.7585, 0.3987], ["Tm", 0.4462, 0.899, 0.7918], ["Tm", 0.7201, 0.526, 0.7928], ["Tm", 0.0974, 0.9158, 0.7966], ["O", 0.7397, 0.8801, 0.6922], ["O", 0.8698, 0.5171, 0.3324], ["O", 0.8586, 0.7399, 0.8298], ["O", 0.1109, 0.7756, 0.2727], ["O", 0.6678, 0.4789, 0.4293], ["O", 0.5512, 0.1283, 0.8406], ["Y", 0.4076, 0.0569, 0.312], ["Tm", 0.9603, 0.9728, 0.6706], ["O", 0.5784, 0.4686, 0.6147], ["O", 0.1274, 0.036, 0.602], ["Tm", 0.2644, 0.3667, 0.3186], ["O", 0.1545, 0.4617, 0.612], ["O", 0.3136, 0.3066, 0.7499], ["H", 0.1245, 0.8009, 0.2332], ["H", 0.2065, 0.2499, 0.2159], ["H", 0.9241, 0.355, 0.2337], ["H", 0.85, 0.5825, 0.2103], ["H", 0.8221, 0.3925, 0.8898], ["H", 0.5739, 0.134, 0.8801], ["H", 0.192, 0.9501, 0.9119], ["H", 0.1629, 0.1036, 0.8741]]}, "structure_after_r2scan": {"lattice_angstrom": [[10.97, 0.0, 0.0], [-5.485, 9.5, 0.0], [0.0, 0.0, 23.635]], "sites_fractional": [["W", 0.1171, 0.6981, 0.0677], ["S", 0.782, 0.3632, 0.0022], ["S", 0.7816, 0.3637, 0.135], ["W", 0.2814, 0.0306, 0.0678], ["S", 0.9472, 0.6985, 0.0035], ["S", 0.9508, 0.6987, 0.1335], ["W", 0.1164, 0.1982, 0.0684], ["S", 0.7821, 0.8646, 0.0024], ["S", 0.7824, 0.8638, 0.1354], ["W", 0.2831, 0.5313, 0.0678], ["S", 0.9484, 0.1971, 0.0024], ["S", 0.9494, 0.1973, 0.1352], ["W", 0.4506, 0.8642, 0.069], ["S", 0.1146, 0.5296, 0.0014], ["S", 0.1166, 0.5318, 0.1346], ["W", 0.4484, 0.3639, 0.0669], ["S", 0.1155, 0.0329, 0.002], ["S", 0.1166, 0.0315, 0.1351], ["W", 0.6153, 0.6966, 0.0685], ["S", 0.2816, 0.3642, 0.0008], ["S", 0.2845, 0.3661, 0.1335], ["W", 0.7817, 0.0307, 0.0689], ["S", 0.4503, 0.6982, 0.0019], ["S", 0.4491, 0.6966, 0.1353], ["W", 0.6153, 0.1967, 0.0686], ["S", 0.2852, 0.8643, 0.0023], ["S", 0.2825, 0.8645, 0.1347], ["W", 0.781, 0.5298, 0.0684], ["S", 0.4488, 0.1961, 0.0012], ["S", 0.4481, 0.1976, 0.1343], ["W", 0.9502, 0.8668, 0.0686], ["S", 0.6158, 0.5313, 0.0011], ["S", 0.6137, 0.5281, 0.1338], ["W", 0.9487, 0.364, 0.0686], ["S", 0.6161, 0.0306, 0.0021], ["S", 0.6158, 0.0313, 0.1358], ["O", 0.878, 0.7414, 0.6254], ["O", 0.4269, 0.4879, 0.2521], ["O", 0.9281, 0.8486, 0.4982], ["O", 0.5898, 0.236, 0.2754], ["O", 0.9692, 0.3427, 0.2741], ["Tm", 0.0676, 0.1877, 0.5679], ["Tm", 0.6878, 0.6719, 0.4135], ["O", 0.6055, 0.634, 0.5044], ["O", 0.8477, 0.4582, 0.5116], ["O", 0.1288, 0.636, 0.3915], ["O", 0.798, 0.5853, 0.2294], ["O", 0.9757, 0.3012, 0.5265], ["O", 0.2676, 0.0389, 0.385], ["Tm", 0.7359, 0.2126, 0.7705], ["O", 0.4542, 0.9889, 0.6095], ["Y", 0.6117, 0.9531, 0.4004], ["O", 0.2172, 0.437, 0.8137], ["Tm", 0.6648, 0.4689, 0.5293], ["Tm", 0.6113, 0.963, 0.6636], ["Tm", 0.4348, 0.5264, 0.7888], ["O", 0.8946, 0.4505, 0.6255], ["O", 0.8628, 0.312, 0.4195], ["O", 0.6752, 0.6475, 0.3186], ["O", 0.1597, 0.2085, 0.2481], ["O", 0.1626, 0.9151, 0.9022], ["Tm", 0.0779, 0.5093, 0.7915], ["O", 0.3249, 0.0043, 0.7685], ["O", 0.9634, 0.9883, 0.7723], ["Y", 0.6405, 0.6641, 0.6564], ["O", 0.4514, 0.8716, 0.311], ["O", 0.4376, 0.3319, 0.3425], ["Tm", 0.8989, 0.724, 0.3059], ["O", 0.1883, 0.7266, 0.8273], ["Tm", 0.2042, 0.8511, 0.4353], ["O", 0.4173, 0.5494, 0.6917], ["O", 0.5348, 0.7747, 0.603], ["Tm", 0.1129, 0.2225, 0.7781], ["O", 0.2732, 0.5487, 0.3269], ["Tm", 0.3066, 0.644, 0.6504], ["O", 0.0614, 0.1283, 0.4806], ["O", 0.4546, 0.3221, 0.4993], ["Tm", 0.2966, 0.9614, 0.6752], ["O", 0.7529, 0.0751, 0.3263], ["O", 0.9473, 0.93, 0.3153], ["O", 0.2818, 0.4269, 0.4389], ["O", 0.5228, 0.7155, 0.3875], ["O", 0.5367, 0.4324, 0.8383], ["O", 0.642, 0.9984, 0.5003], ["Tm", 0.9082, 0.5447, 0.4279], ["O", 0.6185, 0.3132, 0.7503], ["Y", 0.9399, 0.1038, 0.2874], ["Tm", 0.3785, 0.1522, 0.5648], ["O", 0.8896, 0.5067, 0.7484], ["Y", 0.0536, 0.2919, 0.4383], ["O", 0.3978, 0.8343, 0.7049], ["Tm", 0.9838, 0.3383, 0.6724], ["O", 0.2997, 0.6275, 0.517], ["Tm", 0.4234, 0.8644, 0.5349], ["O", 0.2898, 0.2964, 0.5756], ["O", 0.6741, 0.6426, 0.751], ["O", 0.6153, 0.2546, 0.5612], ["Tm", 0.3154, 0.6339, 0.4195], ["Tm", 0.6489, 0.3148, 0.6521], ["Tm", 0.9842, 0.6405, 0.6765], ["O", 0.6418, 0.9941, 0.7624], ["O", 0.2811, 0.9613, 0.5144], ["O", 0.7458, 0.1911, 0.6792], ["Tm", 0.3287, 0.3303, 0.6644], ["Tm", 0.762, 0.2335, 0.5069], ["Tm", 0.4622, 0.2539, 0.4183], ["O", 0.0794, 0.853, 0.7118], ["O", 0.7775, 0.904, 0.427], ["O", 0.0711, 0.6886, 0.4945], ["Tm", 0.4329, 0.2219, 0.8028], ["O", 0.2052, 0.1322, 0.8407], ["Tm", 0.381, 0.4787, 0.5215], ["Tm", 0.0933, 0.57, 0.3076], ["O", 0.1606, 0.7249, 0.6128], ["Y", 0.5884, 0.4401, 0.2747], ["Tm", 0.9926, 0.9715, 0.4123], ["O", 0.568, 0.1433, 0.3876], ["O", 0.0913, 0.2039, 0.6811], ["O", 0.9542, 0.2847, 0.7661], ["O", 0.8728, 0.0187, 0.5963], ["O", 0.4171, 0.1903, 0.658], ["O", 0.0681, 0.1974, 0.3605], ["Y", 0.4934, 0.694, 0.2975], ["Y", 0.0417, 0.6858, 0.8929], ["Tm", 0.7596, 0.2711, 0.335], ["O", 0.5137, 0.742, 0.8153], ["O", 0.9015, 0.4558, 0.8643], ["Tm", 0.7286, 0.8559, 0.7792], ["Y", 0.7543, 0.8752, 0.5265], ["Tm", 0.0562, 0.5272, 0.5538], ["O", 0.1291, 0.5515, 0.7063], ["O", 0.3942, 0.8514, 0.4399], ["Tm", 0.0587, 0.831, 0.5579], ["O", 0.9268, 0.7449, 0.396], ["Tm", 0.4231, 0.8728, 0.7938], ["Tm", 0.7428, 0.5284, 0.8002], ["Tm", 0.1026, 0.9083, 0.7989], ["O", 0.7441, 0.878, 0.6917], ["O", 0.8787, 0.5074, 0.3299], ["O", 0.9148, 0.7244, 0.8408], ["O", 0.114, 0.7602, 0.2707], ["O", 0.6761, 0.4676, 0.4291], ["O", 0.5526, 0.1127, 0.8442], ["Y", 0.417, 0.0454, 0.3161], ["Tm", 0.9685, 0.9609, 0.6711], ["O", 0.586, 0.4645, 0.6168], ["O", 0.1541, 0.0172, 0.6106], ["Tm", 0.267, 0.351, 0.3189], ["O", 0.1598, 0.4367, 0.6106], ["O", 0.3273, 0.3007, 0.7534], ["H", 0.1417, 0.8021, 0.2338], ["H", 0.217, 0.263, 0.2167], ["H", 0.9368, 0.3429, 0.2362], ["H", 0.8503, 0.5371, 0.2252], ["H", 0.8706, 0.3813, 0.8917], ["H", 0.5808, 0.1212, 0.8832], ["H", 0.2636, 0.9619, 0.9031], ["H", 0.1789, 0.0948, 0.8785]]}, "definitions": "The barrier for holes is the channel's valence edge less the insulator's, and that for electrons is the insulator's conduction edge less the channel's. By our own rule, the glass's valence edge passes over one filled level for every 20 anions, which in oxides usually puts it 0.2 to 0.7 eV under the highest, and with nitrogen can put it further. Its conduction edge passes over up to as many empty levels that are spread over fewer than ten atoms.", "run_times": ["r²SCAN and HSE06 on the channel in our DFT code, 2 runs (3 to 12 atoms): 22 to 28 s each on 16 vCPUs (AMD EPYC, Intel Xeon).", "melt, quench and vibrations of the glass with PET-MAD, 6 runs (100 atoms): 1,908 to 2,593 s each on 4 vCPUs (AMD EPYC).", "r²SCAN relaxation of the glass in our DFT code, 6 runs (100 atoms): 196 to 420 s each on 16 vCPUs (AMD EPYC).", "levels of the glass in our DFT code, once with HSE06 and twice with dielectric-dependent PBE0, 6 runs (100 atoms): 284 to 430 s each on 16 vCPUs (AMD EPYC, Intel Xeon).", "melt and quench of the film with PET-MAD, 16 runs (122 atoms): 1,305 to 2,441 s each on 4 vCPUs (AMD EPYC).", "relaxation of the sheet on the film with PET-MAD and D3, 16 runs (158 atoms): 362 to 677 s each on 4 vCPUs (AMD EPYC, Intel Xeon).", "r²SCAN+rVV10 relaxation of the stack in our DFT code, 16 runs (158 atoms): 66 to 183 s each on 16 vCPUs (AMD EPYC, Intel Xeon)."]}